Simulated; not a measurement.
{"material": "amorphous SiO₂/largely crystalline HfO₂ with an oxide layer of 75% Ta and 25% Cs", "family": "dipole layers between amorphous silica and largely crystalline hafnia", "design": {"dopant": "Ta", "codopant": "Cs", "share": 25}, "added_cations_1e14_per_cm2": {"Cs": 1.81, "Ta": 5.44}, "method": "Learned potentials made this structure. NEP89 quenched the two films, and PET-MAD relaxed them, and then, with every mass set to 25 u, melted the middle of the stack at 5000 K, held it at 3200 K for 4.5 ps, cooled it to 1400 K in 9 ps and then to 100 K, and relaxed it. r²SCAN at 500 eV (PAW, Γ point, dipole correction) then relaxed it for up to 12 steps, towards 0.12 eV/Å. Atoms tagged 0 stayed where the potentials put them, and those tagged 2 moved as one body. The undoped stacks' and crystalline oxides' values were calculated beforehand in the DFT code, with the same PAW files. A threshold shift is the vacuum step of a blank, which is the same stack with a layer of HfO₂, less this stack's.", "check_against_measurements": "This method missed its check: for six elements, differences between mean shifts were 0.32 V off, where 0.25 was allowed and predicting no change gives 0.44. That supports a large change's direction, and not its size. The other quantities are unchecked. No measured shift was compared for Cs.", "limits": "There is no silicon channel, gate metal or fixed charge, and the layer was put at the interface by hand. The potentials have no explicit long-range electrostatics. PET-MAD's energies favour large dipoles more than r²SCAN's do, so it probably exaggerates differences between layers. The slab's free faces can set its gap. The melt's height is fixed by an assumed volume for each oxide, which the added thickness mostly repeats.", "note": "This is one small glass. Its step scatters from glass to glass by 0.6 to 1.2 V, depending on the layer, so only the mean of many is a prediction. A state's shares are as the DFT code divides it among the atoms, and another division would give other shares.", "zero_of_the_shifts": "The blank only adds HfO₂ to HfO₂, which should shift nothing, yet its vacuum step lies 0.26 ± 0.05 V from that of the stack with no layer, for an unknown cause. So the zero of these shifts is unsure by about that much, and those from the blank were mostly more negative than the measured ones.", "threshold_shift_of_all_cells_V": {"mean": -0.837, "standard_error": 0.093, "cells": 128, "mean_from_the_stack_with_no_layer": -0.572}, "r2SCAN": {"vacuum_step_hafnia_less_silica_eV": -0.411, "slab_gap_eV": 3.933, "highest_filled_state_shares": {"O": 0.95, "Si": 0.0, "Hf": 0.04, "Cs": 0.0, "Ta": 0.0}, "lowest_empty_state_shares": {"O": 0.36, "Si": 0.0, "Hf": 0.11, "Cs": 0.0, "Ta": 0.52}, "threshold_shift_V": -1.234, "largest_force_left_eV_per_angstrom": 0.107, "dopants": {"Cs": {"effective_coordination_number": 5.88, "oxygen_bond_angstrom": 3.165, "share_of_its_oxygens_on_Si": 0.18, "share_of_its_oxygens_on_Hf": 0.55}, "Ta": {"effective_coordination_number": 4.73, "oxygen_bond_angstrom": 1.926, "share_of_its_oxygens_on_Si": 0.09, "share_of_its_oxygens_on_Hf": 0.65}}, "Si_O_Si_bridges": 47, "oxygens_on_one_Si": 2, "O_O_bonds": 0}, "structure_from_the_learned_potentials": {"cell_angstrom": [10.5, 10.5, 30.0], "elements": "O Si Si O O Si Si O O Si O O Si O O O O O Si O O O O O O O O O Si O O Si O O O Si Si O O O Si O O O Si O O Si O O Si Si Si O Si O O O O Si O O Si Si Si O Si Si O O O O O O Hf O Hf Hf O O O O Hf Hf O Hf O O O O O O Hf Hf O O Hf Hf O O Hf O O Hf Hf O O O O Hf Hf O O Hf O O Hf O O O O O Hf O O Hf O Hf O Hf O O O O Hf O O O Hf O O O O Hf O Cs O Ta O Ta Ta O O O O O O Ta O Ta O Ta Cs O O O O O", "tags": "011101000001011010001111010101010000000011110111101000111001010111011001112211222121221112221211221122122221111211211122121212111222221211221121111111111111111111111111", "positions_angstrom": [[0.079, 10.281, 7.685], [7.922, 3.058, 11.444], [7.006, 5.726, 10.754], [0.68, 3.418, 9.779], [1.404, 2.57, 7.482], [6.625, 3.391, 9.053], [5.028, 10.358, 7.05], [2.867, 2.865, 5.371], [10.083, 4.404, 7.705], [9.795, 4.608, 6.094], [2.537, 8.238, 8.454], [7.929, 2.846, 9.838], [1.362, 2.436, 5.86], [9.1, 8.756, 11.864], [4.763, 0.458, 11.083], [9.0, 10.304, 5.526], [7.946, 6.974, 10.389], [5.268, 10.115, 8.629], [1.043, 3.939, 8.281], [8.203, 4.44, 5.742], [8.724, 9.182, 9.261], [5.688, 6.308, 11.495], [1.404, 1.945, 11.728], [0.725, 8.699, 10.323], [4.459, 1.349, 6.746], [0.916, 9.457, 12.892], [0.972, 0.906, 5.47], [4.438, 8.321, 10.352], [0.024, 10.211, 6.048], [1.755, 4.523, 12.004], [4.045, 9.175, 6.517], [5.138, 2.04, 11.226], [6.815, 3.069, 7.526], [0.403, 8.743, 5.527], [2.076, 5.134, 7.887], [9.358, 0.05, 8.738], [3.682, 5.298, 8.108], [0.218, 3.483, 5.333], [10.279, 6.094, 5.644], [7.656, 1.917, 5.407], [4.303, 6.77, 10.802], [0.514, 6.928, 12.351], [7.726, 4.661, 11.757], [3.908, 2.829, 11.904], [0.621, 7.326, 6.267], [3.957, 5.638, 9.675], [6.592, 2.271, 12.0], [5.276, 9.698, 10.191], [6.722, 9.346, 10.846], [2.228, 7.192, 6.056], [0.198, 8.476, 11.861], [4.264, 2.882, 6.218], [7.805, 0.562, 6.272], [8.265, 0.832, 7.817], [0.125, 2.224, 10.76], [5.347, 2.653, 9.727], [6.596, 4.99, 9.366], [6.435, 10.212, 6.267], [4.238, 3.925, 7.475], [1.655, 6.053, 11.574], [4.31, 6.599, 7.355], [1.291, 6.28, 9.999], [3.308, 7.849, 7.065], [2.378, 3.065, 12.43], [1.164, 7.672, 9.134], [10.018, 0.956, 9.933], [7.058, 3.302, 5.955], [8.103, 8.564, 10.608], [3.101, 6.745, 11.882], [5.545, 3.432, 5.338], [0.199, 7.421, 7.851], [9.433, 2.652, 11.838], [9.428, 0.4, 17.41], [2.366, 3.049, 14.022], [4.266, 3.763, 23.141], [0.384, 3.766, 24.616], [5.647, 8.965, 20.46], [0.776, 9.038, 20.531], [5.681, 5.518, 22.658], [3.152, 5.513, 22.853], [2.826, 0.262, 24.664], [0.834, 1.129, 15.74], [6.93, 2.012, 24.242], [0.333, 5.505, 20.52], [8.403, 5.513, 22.853], [6.93, 9.011, 24.242], [1.749, 3.196, 16.781], [1.85, 0.266, 20.779], [4.594, 1.923, 18.948], [8.075, 7.261, 24.665], [5.635, 3.766, 24.613], [5.679, 2.016, 22.656], [0.551, 1.977, 20.566], [1.681, 9.01, 24.243], [6.957, 0.115, 20.612], [10.057, 3.717, 21.122], [1.68, 5.512, 24.244], [4.267, 7.263, 23.142], [1.745, 9.402, 18.617], [9.488, 3.366, 16.919], [1.68, 2.012, 24.241], [0.385, 0.266, 24.615], [4.558, 9.335, 18.9], [9.518, 3.763, 23.141], [9.517, 7.264, 23.142], [0.384, 7.267, 24.618], [0.43, 2.017, 22.658], [6.787, 0.203, 16.325], [9.674, 9.025, 19.429], [8.515, 7.279, 19.105], [8.492, 0.262, 19.318], [3.153, 9.012, 22.853], [9.453, 5.372, 19.066], [5.468, 5.52, 20.521], [8.076, 0.261, 24.664], [7.205, 5.745, 17.992], [5.605, 1.657, 17.048], [4.543, 3.76, 21.062], [2.825, 7.26, 24.666], [3.152, 2.014, 22.852], [6.841, 7.211, 20.236], [8.402, 9.013, 22.853], [3.236, 0.307, 19.148], [2.826, 3.762, 24.667], [1.442, 1.636, 18.736], [9.516, 0.264, 23.14], [9.787, 0.41, 20.988], [5.828, 2.052, 20.485], [7.118, 1.792, 18.699], [4.266, 0.263, 23.14], [5.634, 0.267, 24.614], [0.432, 5.517, 22.659], [8.403, 2.014, 22.852], [5.634, 7.266, 24.617], [1.07, 7.801, 17.64], [0.431, 9.016, 22.657], [1.61, 8.574, 15.807], [6.888, 3.961, 20.121], [6.931, 5.512, 24.243], [5.681, 9.016, 22.658], [4.456, 7.264, 21.055], [7.532, 9.051, 18.318], [8.076, 3.762, 24.666], [8.124, 3.769, 18.468], [4.832, 1.957, 15.146], [4.767, 8.68, 14.526], [9.614, 9.692, 15.072], [3.012, 1.874, 15.459], [3.562, 0.843, 17.048], [0.104, 1.94, 17.342], [5.607, 5.096, 17.078], [6.704, 3.485, 16.884], [9.539, 2.209, 19.172], [2.701, 0.336, 14.395], [1.762, 4.23, 19.584], [1.303, 7.166, 19.681], [1.95, 6.008, 17.2], [0.949, 9.929, 14.752], [9.631, 7.14, 21.027], [8.152, 9.346, 16.409], [4.139, 3.718, 16.889], [2.639, 4.473, 17.922], [9.024, 5.688, 14.827], [7.39, 8.067, 15.468], [4.466, 0.328, 21.0], [5.364, 6.03, 15.624], [9.62, 7.709, 17.24], [4.398, 5.45, 18.668]]}, "structure_after_r2SCAN": {"cell_angstrom": [10.5, 10.5, 30.0], "elements": "O Si Si O O Si Si O O Si O O Si O O O O O Si O O O O O O O O O Si O O Si O O O Si Si O O O Si O O O Si O O Si O O Si Si Si O Si O O O O Si O O Si Si Si O Si Si O O O O O O Hf O Hf Hf O O O O Hf Hf O Hf O O O O O O Hf Hf O O Hf Hf O O Hf O O Hf Hf O O O O Hf Hf O O Hf O O Hf O O O O O Hf O O Hf O Hf O Hf O O O O Hf O O O Hf O O O O Hf O Cs O Ta O Ta Ta O O O O O O Ta O Ta O Ta Cs O O O O O", "tags": "011101000001011010001111010101010000000011110111101000111001010111011001112211222121221112221211221122122221111211211122121212111222221211221121111111111111111111111111", "positions_angstrom": [[0.079, 10.281, 7.685], [7.93, 3.046, 11.441], [7.022, 5.724, 10.751], [0.679, 3.418, 9.777], [1.404, 2.57, 7.482], [6.637, 3.393, 9.055], [5.028, 10.358, 7.05], [2.867, 2.865, 5.371], [10.083, 4.404, 7.705], [9.795, 4.608, 6.094], [2.537, 8.238, 8.454], [7.937, 2.839, 9.833], [1.362, 2.436, 5.86], [9.111, 8.782, 11.854], [4.761, 0.46, 11.069], [9.0, 10.304, 5.526], [7.962, 6.975, 10.398], [5.268, 10.115, 8.629], [1.043, 3.939, 8.281], [8.203, 4.44, 5.742], [8.718, 9.181, 9.25], [5.694, 6.289, 11.49], [1.418, 1.938, 11.716], [0.716, 8.685, 10.307], [4.459, 1.349, 6.746], [0.976, 9.445, 12.849], [0.972, 0.906, 5.47], [4.448, 8.304, 10.342], [0.024, 10.211, 6.048], [1.749, 4.514, 12.051], [4.045, 9.175, 6.517], [5.138, 2.041, 11.21], [6.815, 3.069, 7.526], [0.403, 8.743, 5.527], [2.076, 5.134, 7.887], [9.358, 0.05, 8.738], [3.682, 5.298, 8.108], [0.218, 3.483, 5.333], [10.279, 6.094, 5.644], [7.656, 1.917, 5.407], [4.308, 6.758, 10.804], [0.496, 6.918, 12.329], [7.748, 4.653, 11.738], [3.91, 2.853, 11.857], [0.621, 7.326, 6.267], [3.963, 5.63, 9.671], [6.59, 2.269, 11.983], [5.272, 9.692, 10.193], [6.722, 9.344, 10.835], [2.228, 7.192, 6.056], [0.207, 8.477, 11.853], [4.264, 2.882, 6.218], [7.805, 0.562, 6.272], [8.265, 0.832, 7.817], [0.135, 2.217, 10.761], [5.358, 2.647, 9.708], [6.617, 4.992, 9.356], [6.435, 10.212, 6.267], [4.238, 3.925, 7.475], [1.652, 6.037, 11.583], [4.31, 6.599, 7.355], [1.305, 6.263, 9.998], [3.308, 7.849, 7.065], [2.394, 3.046, 12.441], [1.168, 7.657, 9.136], [10.022, 0.95, 9.932], [7.058, 3.302, 5.955], [8.108, 8.569, 10.606], [3.1, 6.732, 11.873], [5.545, 3.432, 5.338], [0.199, 7.421, 7.851], [9.438, 2.632, 11.837], [9.586, 0.3, 17.407], [2.434, 2.952, 14.026], [4.464, 3.636, 23.14], [0.582, 3.638, 24.614], [5.801, 8.836, 20.457], [0.925, 8.905, 20.513], [5.88, 5.391, 22.657], [3.35, 5.386, 22.852], [3.024, 0.134, 24.662], [1.018, 0.988, 15.766], [7.128, 1.885, 24.24], [0.516, 5.376, 20.519], [8.601, 5.386, 22.852], [7.129, 8.884, 24.24], [1.976, 3.047, 16.787], [2.016, 0.12, 20.771], [4.739, 1.801, 18.939], [8.273, 7.134, 24.664], [5.833, 3.639, 24.612], [5.877, 1.888, 22.654], [0.714, 1.843, 20.577], [1.879, 8.883, 24.242], [7.114, -0.009, 20.586], [10.252, 3.593, 21.114], [1.879, 5.384, 24.242], [4.465, 7.136, 23.141], [1.874, 9.288, 18.582], [9.698, 3.275, 16.914], [1.878, 1.885, 24.24], [0.583, 0.138, 24.613], [4.691, 9.178, 18.898], [9.716, 3.636, 23.14], [9.715, 7.137, 23.14], [0.582, 7.14, 24.616], [0.628, 1.889, 22.656], [6.933, 0.147, 16.272], [9.774, 8.918, 19.494], [8.708, 7.158, 19.093], [8.644, 0.158, 19.318], [3.351, 8.885, 22.852], [9.615, 5.242, 19.083], [5.66, 5.403, 20.524], [8.274, 0.134, 24.663], [7.416, 5.645, 17.944], [5.748, 1.606, 17.03], [4.736, 3.637, 21.05], [3.023, 7.132, 24.664], [3.35, 1.887, 22.851], [7.019, 7.103, 20.197], [8.6, 8.886, 22.852], [3.396, 0.169, 19.142], [3.025, 3.635, 24.666], [1.612, 1.52, 18.746], [9.714, 0.136, 23.139], [9.947, 0.312, 20.984], [5.982, 1.94, 20.469], [7.267, 1.693, 18.68], [4.464, 0.136, 23.139], [5.832, 0.14, 24.613], [0.63, 5.39, 22.658], [8.601, 1.887, 22.85], [5.832, 7.139, 24.615], [1.294, 7.661, 17.596], [0.629, 8.889, 22.656], [1.769, 8.432, 15.732], [7.066, 3.856, 20.09], [7.129, 5.384, 24.242], [5.879, 8.889, 22.657], [4.64, 7.134, 21.049], [7.71, 8.956, 18.273], [8.275, 3.634, 24.664], [8.313, 3.654, 18.45], [4.967, 1.879, 15.104], [4.938, 8.591, 14.565], [9.766, 9.6, 15.068], [3.156, 1.752, 15.434], [3.736, 0.726, 17.012], [0.285, 1.833, 17.353], [5.813, 5.001, 17.056], [6.91, 3.388, 16.845], [9.708, 2.108, 19.16], [2.842, 0.228, 14.346], [1.966, 4.148, 19.563], [1.447, 7.046, 19.631], [2.192, 5.876, 17.159], [1.097, 9.824, 14.738], [9.83, 7.005, 21.024], [8.288, 9.307, 16.397], [4.376, 3.582, 16.911], [2.861, 4.352, 17.918], [9.106, 5.587, 14.852], [7.577, 7.989, 15.461], [4.631, 0.208, 20.982], [5.549, 5.925, 15.597], [9.851, 7.585, 17.279], [4.607, 5.335, 18.651]]}, "run_times": ["melt and quench of 2 cells with the learned potential PET-MAD, 64 runs (168 atoms): 2,110 to 6,771 s each on 4 vCPUs (AMD EPYC, Intel Xeon).", "r²SCAN relaxation, 128 runs (168 atoms): 144 to 1,174 s each on 16 vCPUs (AMD EPYC, Intel Xeon).", "HSE06 single point, 4 runs (168 atoms): 467 to 1,101 s each on 16 vCPUs (AMD EPYC)."]}